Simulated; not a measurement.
{"formula": "NbS2", "space_group": "R3m", "property": "orbital make-up of the electronic states", "method": {"name": "r²SCAN+rVV10, with Löwdin's projections of the states", "program": "our DFT code", "known_error": "In our tests on 61 crystals, our DFT code and VASP agreed within 0.05 eV on a centre and 1 point on a share nine times in ten, but another choice of orbitals often changes a share by 10 to 60% of itself, and typically moves a centre by 0.1 eV, or by 0.3 for an early metal's d and 0.7 for a metal's p."}, "notes": ["Our DFT code projects the states on free atoms' orbitals, made orthogonal by Löwdin's method, and our own script averages over energy, so counts and shares are approximate.", "A shell's centre is the mean energy of the middle 80% of its filled states, over all its element's atoms, and its marks are the means around their 10% and 90% points. Its count includes its share of the bonds, so a formally empty shell has one too.", "Energies are from the valence-band top, and states are counted down to −17 eV. A shell may have gaps between its marks, so its centre is a mean and needn't be a level. Weight in a distant band can pull a mark far out, and the centre too.", "The shares of the highest filled and the lowest empty state are means over any states that are degenerate with them. Those within 0.3 eV can differ, since a flatter band nearby can outweigh that state.", "The rest of the states lies in shells that aren't named, such as most elements' outer s, or in no orbital, as between the atoms. Most metals' empty p shells aren't projected on, so their neighbours' counts and shares take in part of that weight.", "The remaining notes are on the crystal's structure and ground state.", "r²SCAN+rVV10 can choose the wrong magnetic order, or give one to a crystal that really has none."], "caution": "The crystal's structure or ground state is in some doubt; see the notes after the results.", "structure": {"cell": {"a": 3.34, "c": 18.385}, "sites": [["Nb", "3a", 0, 0, 0], ["S", "3a", 0, 0, 0.2487], ["S", "3a", 0, 0, 0.4183]], "relaxed_in": "r²SCAN+rVV10", "starting_structure": "a calculated one from the Alexandria database"}, "values": {"filled_shells": {"Nb 4d": {"electrons_per_atom": 4.0, "centre_eV": null, "lower_mark_eV": null, "upper_mark_eV": -0.4}, "S 3p": {"electrons_per_atom": 4.4, "centre_eV": -2.98, "lower_mark_eV": -5.0, "upper_mark_eV": -1.2}}, "shares_within_0.3_eV_of_the_valence_band_top_percent": {"Nb 4d": 68, "S 3p": 26, "the rest": 5}, "shares_within_0.3_eV_of_the_conduction_band_bottom_percent": {"Nb 4d": 78, "S 3p": 18, "the rest": 5}, "shares_of_the_highest_filled_state_percent": {"Nb 4d": 70, "S 3p": 24, "the rest": 6}, "shares_of_the_lowest_empty_state_percent": {"Nb 4d": 80, "S 3p": 15, "the rest": 5}}, "ground_state": {"method": "r²SCAN+rVV10", "program": "our DFT code", "energy_above_hull_meV_per_atom": 0, "magnetic_order": "antiferromagnetic"}, "notes_on_the_results": {"notes": ["Part of Nb 4d lies far down, among the s bands, which pull its lower mark down to −9.1 eV, and can pull its centre too, which comes out at −3.15 eV, so neither is given as a value.", "The remaining notes are on the crystal's structure and ground state.", "The crystal's relaxation began in space group Fmm2 with 3 atoms in the primitive cell, and didn't keep that symmetry, though it ended within 0.03 Å of some that it had lacked.", "Calculated moments can open a gap as narrow as this crystal's in one that is really a metal, as r²SCAN's do in TaSe₂, though a real gap may also be wider."]}, "run_times": {"this_property": ["Our DFT code, r²SCAN+rVV10 single point with density of states (12 atoms, 108 k-points, 816-point k-mesh for the density of states, spin-polarised): 2.7 min on 16 vCPUs (AMD EPYC)."]}}